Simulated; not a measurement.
{"formula": "Ta2MnNi9", "space_group": "P4/mmm", "property": "relaxed structure and formation energy", "method": {"name": "r²SCAN", "program": "dft", "known_error": "On magnetic metals in our tests, it missed measured formation enthalpies by 0.08 eV per atom and volumes by 2% on average. Its competing phases and elements may have used any of our builds. Put on one zero, their energies agreed within 0.13 meV per atom in nine of ten, but about one magnetic run in fifty ended in another state."}, "notes": ["A learned potential took the relaxation's first steps, and DFT finished it. No distortion of lower symmetry was looked for, except any that an order of spins or orbitals brings, so the crystal may be unstable against one.", "The values with spin–orbit coupling rest on a further run, with no atom moved and the spins started along c. All the others leave it out.", "The hull is built from a list of measured and predicted phases of these elements, in the same method. Most of those were relaxed by a learned potential and then loosely by DFT, which in a few left the potential's cell as it was.", "In our tests the cohesive energies of 22 transition metals missed by 0.4 eV per atom on average, and a compound carries its elements' errors in proportion.", "The states at the Fermi level are averaged over about 0.1 eV.", "A label such as Ni1 counts that element's sites, in the structure's order.", "The formation energy is relative to bcc Ta, antiferromagnetic δ-Mn (lower in r²SCAN than its usual form) and ferromagnetic fcc Ni.", "Our list of phases has no other structure of this formula, so none was compared.", "r²SCAN can give a metal moments that are too large, or that the real one lacks, and can choose the wrong order."], "caution": "Some of these results are doubtful; see the notes after them.", "values": {"formation_energy_eV_per_atom": -0.269, "energy_above_hull_meV_per_atom": 26, "cohesive_energy_eV_per_atom": 5.35, "band_gap_eV": 0.0, "states_at_fermi_level_per_eV_per_atom": 0.17, "unenhanced_sommerfeld_coefficient_mJ_per_K2_per_mol_of_atoms": 0.39, "density_g_per_cm3": 11.1, "volume_Å3_per_atom": 11.78, "magnetic_order": "antiferromagnetic", "kind_of_order_is_decided_in_this_method": false, "net_moment_μB_per_formula_unit": 0.0, "formation_energy_with_spin_orbit_eV_per_atom": -0.273, "band_gap_with_spin_orbit_eV": 0.0, "states_at_fermi_level_with_spin_orbit_per_eV_per_atom": 0.18, "dimensions_of_bonding": 3, "is_polar": false, "nearest_neighbours_Å": {"Ta–Ni": 2.5, "Ni–Ni": 2.54, "Mn–Ni": 2.55}, "neighbours": {"Ta": "12 Ni (4 at 2.50, 4 at 2.56 and 4 at 2.61 Å) [cuboctahedron]", "Mn": "12 Ni (8 at 2.55 and 4 at 2.56 Å) [cuboctahedron]", "Ni1": "8 Ni at 2.55 Å and 4 Mn at 2.56 Å [cuboctahedron]", "Ni2": "8 Ni (4 at 2.54 and 4 at 2.56 Å) and 4 Ta at 2.61 Å [cuboctahedron]", "Ni3": "8 Ni (4 at 2.54 and 4 at 2.57 Å) and 4 Ta at 2.56 Å [cuboctahedron]", "Ni4": "2 Ta at 2.50 Å, 2 Mn at 2.55 Å and 8 Ni (2 at 2.55, 4 at 2.56 and 2 at 2.57 Å) [cuboctahedron]"}, "shortest_distances_of_other_pairs_Å": {"Ta–Mn": 3.52, "Ta–Ta": 3.62, "Mn–Mn": 3.62}, "lowest_mixture_of_other_formulas": [{"formula": "TaNi3", "space_group": "I4/mmm", "share_of_atoms": 0.667, "formation_energy_eV_per_atom": -0.341, "structure_is_from": "the Materials Project"}, {"formula": "MnNi3", "space_group": "Pm-3m", "share_of_atoms": 0.333, "formation_energy_eV_per_atom": -0.203, "structure_is_from": "the Materials Project"}], "energy_above_that_mixture_meV_per_atom": 26}, "structure": {"cell": {"a": 3.62, "c": 10.792}, "sites": [["Ta", "2g", 0, 0, 0.3259], ["Mn", "1a", 0, 0, 0], ["Ni", "1c", 0.5, 0.5, 0], ["Ni", "2e", 0, 0.5, 0.5], ["Ni", "2h", 0.5, 0.5, 0.3353], ["Ni", "4i", 0, 0.5, 0.166]], "relaxed_in": "r²SCAN", "before_relaxation": {"source": "a calculated one from the Alexandria database", "space_group": "P4/mmm", "cell": {"a": 3.652, "c": 10.917}, "sites": [["Ta", "2g", 0, 0, 0.3258], ["Mn", "1a", 0, 0, 0], ["Ni", "1c", 0.5, 0.5, 0], ["Ni", "2e", 0, 0.5, 0.5], ["Ni", "2h", 0.5, 0.5, 0.3351], ["Ni", "4i", 0, 0.5, 0.1652]]}}, "notes_on_the_results": {"notes": ["The relaxed crystal is itself among the listed phases, one from Alexandria.", "The magnetic order is undecided, since the lowest states are too close to rank with confidence."]}, "run_times": {"relaxation_and_ground_state": ["The learned potential PET-OMat, first guess at the structure, which DFT may not use (12 atoms): 12 s on 4 vCPUs (AMD EPYC).", "r²SCAN single point, 5 runs (12 atoms, spin-polarised): from 14 s (100 k-points) to 22 s (400 k-points, light settings) on 4 vCPUs (AMD EPYC), summing to 98 s.", "r²SCAN single point, 9 runs (spin-polarised): from 10 s (24 atoms, 200 k-points, light settings) to 87 s (48 atoms, 96 k-points, light settings) on 16 vCPUs (AMD EPYC), summing to 4.0 min.", "r²SCAN relaxation (12 atoms, 256 k-points, spin-polarised, 6 steps): 18 s on 16 vCPUs (AMD EPYC).", "r²SCAN single point with band energies (24 atoms, 392 k-points, bands at 100 k-points, spin-polarised): 71 s on 16 vCPUs (AMD EPYC).", "r²SCAN single point with density of states (24 atoms, 98 k-points, 784-point k-mesh for the density of states, spin-polarised): 35 s on 16 vCPUs (AMD EPYC).", "r²SCAN+SOC single point with density of states (24 atoms, 98 k-points, 784-point k-mesh for the density of states): 2.5 min on 16 vCPUs (AMD EPYC).", "Together these used 2.4 vCPU-hours."]}}